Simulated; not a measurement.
{"formula": "V2CrSi6", "space_group": "C222", "property": "magnetic ground state among collinear orders", "method": {"name": "r²SCAN", "program": "dft", "known_error": "On metals of V to Ni other than oxides and halides in our tests, it told rightly whether a magnet has a net moment or is an antiferromagnet in 82 of 96, made strong magnets' net moments 14% too large on average, and gave moments to 13 of 22 that have no magnetic order. Its competing phases and elements may have used any of our builds. Put on one zero, their energies agreed within 0.13 meV per atom in nine of ten, but about one magnetic run in fifty ended in another state."}, "notes": ["The moments are spins alone, and a site's is that within a sphere whose radius is about 0.4 of its atom's shortest bond.", "A label such as Si1 counts that element's sites, in the structure's order.", "Moments that are too large can reverse the polarisation's sign, as they do in iron.", "r²SCAN puts the magnetic metals Cr, Fe and Co too low in energy beside many of their compounds, so one that has been made can seem unstable, most of all where that element is among its competing phases.", "In our tests r²SCAN made most magnetic metals' net moments too large, a few by over half. A weak moment can be several times too large, and even a large one may not be real."], "caution": "Some of these results are doubtful; see the notes after them.", "structure": {"cell": {"a": 4.472, "b": 7.792, "c": 6.336}, "sites": [["V", "4k", 0.25, 0.25, 0.6692], ["Cr", "2a", 0, 0, 0], ["Si", "4g", 0, 0.3363, 0], ["Si", "8l", 0.2464, 0.4182, 0.3329]], "relaxed_in": "r²SCAN", "starting_structure": "a calculated one from the Alexandria database"}, "values": {"magnetic_order": "ferromagnetic", "kind_of_order_is_decided_in_this_method": true, "net_moment_μB_per_formula_unit": 1.85, "magnetisation_T": 0.19, "site_moments_μB": {"V": 0.42, "Cr": 1.09, "Si1": -0.04}, "spin_polarisation_at_fermi_level_percent": -44, "list_of_orders": [{"order": "parallel spins", "energy_meV_per_magnetic_atom": 0}, {"order": "spins opposed in all of the Cr–V pairs at 4.41 Å, all of the Cr–Cr pairs at 4.47 Å and half at 4.49 Å (0.4 μB on only half of the V)", "energy_meV_per_magnetic_atom": 24}, {"order": "spins opposed in none of the Cr–Cr pairs at 4.47 Å and all at 4.49 Å (no moment on V)", "energy_meV_per_magnetic_atom": 25}]}, "ground_state": {"method": "r²SCAN", "program": "dft", "energy_above_hull_meV_per_atom": 16}, "notes_on_the_results": {"notes": ["By their coarse meshes of k-points, the list's energies can be several meV off.", "The polarisation is averaged over about 0.1 eV, and is negative since it favours the minority spin.", "This is the lowest state found from 18 collinear starts. The list's distances and energies, per Cr, are from rougher runs with fewer k-points, on the structure relaxed from parallel spins. With the two compared states relaxed and with the full k-points, the best other state lies 24 meV per Cr higher. The list leaves out further states, from +26 up."]}}